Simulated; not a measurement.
{"formula": "ZrAl2Si", "space_group": "Cmcm", "property": "plasma frequency and Fermi velocity", "method": {"name": "r²SCAN", "program": "The DFT code and BoltzTraP2 26.3.1", "known_error": "In our tests on 28 metals, its plasma frequencies missed the measured ones by 13% in the median and were mostly too high, most of all in the magnets Fe and FeSn, at 1.7 and 2.6 times the measured."}, "notes": ["BoltzTraP2 interpolated the bands from 276 irreducible k-points. The sums over the Fermi surface are at 300 K, without spin–orbit coupling. The plasma frequency is Drude's, unscreened. All electrons are taken to have one mean free path λ, which isn't calculated. Correlations that make electrons heavier are left out."], "caution": "The crystal's structure or ground state is in some doubt; see the notes after the results.", "values": {"plasma_frequency_eV": 3.56, "rms_fermi_velocity_1e5_m_per_s": 5.55, "resistivity_times_mean_free_path_1e-16_ohm_m2": 23.1, "lowest_plasma_frequency_eV": 3.08, "highest_plasma_frequency_eV": 4.34, "resistivity_times_mean_free_path_along_best_axis_1e-16_ohm_m2": 15.6, "resistivity_times_mean_free_path_along_worst_axis_1e-16_ohm_m2": 33.8}, "structure": {"cell": {"a": 3.795, "b": 9.441, "c": 7.432}, "sites": [["Zr", "4c", 0, 0.0608, 0.25], ["Al", "8f", 0, 0.3658, 0.0527], ["Si", "4c", 0, 0.769, 0.25]], "relaxed_in": "r²SCAN", "starting_structure": "a calculated one from the Alexandria database"}, "ground_state": {"method": "r²SCAN", "program": "dft", "energy_above_hull_meV_per_atom": 70, "magnetic_order": "none"}, "notes_on_the_results": {"notes": ["The plasma frequency is 4.34 eV along c, 3.11 along b and 3.08 along a, with a root mean square of 3.56. On their own k-mesh, these sums have 0.26 states per eV and atom at the Fermi level.", "The resistivity times λ is 15.6 × 10⁻¹⁶ Ω m² along c, 27.7 along a and 33.8 along b, with a harmonic mean of 23.1.", "The remaining notes are on the crystal's structure and ground state.", "Another structure of this formula, one from Alexandria in space group I4/mmm, lies 27 meV per atom below the crystal."]}, "run_times": {"this_property": ["r²SCAN single point with band energies (8 atoms, 432 k-points, bands at 120 k-points): 27 s on 4 vCPUs (Intel Xeon).", "r²SCAN single point with band energies, 2 runs (8 atoms, 432 k-points): 6 s (bands at 276 k-points) and 9 s (bands at 320 k-points) on 16 vCPUs (Intel Xeon).", "BoltzTraP2, band interpolation and Boltzmann transport, 2 runs (8 atoms): 4 s (4 bands, 120 irreducible k-points) and 4 s (5 bands, 276 irreducible k-points) on 4 vCPUs (AMD EPYC).", "Together these used 6.3 vCPU-minutes."]}}